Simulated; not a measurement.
{"formula": "CsInCl2F2", "space_group": "P4/mmm", "property": "refractive index and optical absorption", "method": {"name": "r²SCAN+rVV10 by independent particles, moved to HSE06's gap, without excitons, local fields, phonons or spin–orbit coupling", "program": "dft", "known_error": "In our tests on 54 crystals with direct gaps over 1.2 eV, it missed the refractive index measured below the gap by 3% on average, while Abbe numbers were about a quarter too high, and absorption near the edge was often only half the measured."}, "notes": ["The onsets rest on HSE06's gap, which is too narrow in such halides, and leave out excitons, which lower a real edge and so take back part of that error. In our tests on five, that gap lay from 1.5 eV under the measured edge of absorption to 0.3 above it.", "The remaining notes are on the crystal's structure and ground state.", "The gap of a halide in r²SCAN+rVV10 is typically 25 to 35% too narrow, by our tests."], "caution": "Some of these results are doubtful; see the notes after them.", "values": {"refractive_index_at_long_wavelengths": 1.62, "electronic_permittivity": 2.63, "refractive_index_at_589_nm": 1.64, "refractive_index_at_589_nm_by_polarisation": {"across c": 1.61, "along c": 1.7}, "birefringence_at_long_wavelengths": 0.082, "birefringence_at_589_nm": 0.091, "abbe_number": 48, "onset_of_direct_absorption_at_1_per_μm_eV": 5.44, "onset_above_band_gap_eV": 0.36, "onset_of_direct_absorption_at_10_per_μm_eV": 6.4, "direct_absorption_at_589_nm_per_μm": 0, "efficiency_of_an_ideal_solar_cell_0.5_μm_thick_by_direct_absorption_percent": 0.0}, "structure": {"cell": {"a": 4.215, "c": 8.452}, "sites": [["Cs", "1a", 0, 0, 0], ["In", "1d", 0.5, 0.5, 0.5], ["Cl", "2h", 0.5, 0.5, 0.2092], ["F", "2e", 0, 0.5, 0.5]], "relaxed_in": "r²SCAN+rVV10", "starting_structure": "a calculated one, made by putting other elements into a structure from the Materials Project or the Crystallography Open Database and relaxing it with the learned potential PET-OMat"}, "ground_state": {"method": "r²SCAN+rVV10", "program": "dft", "energy_above_hull_meV_per_atom": 29, "magnetic_order": "none"}, "notes_on_the_results": {"notes": ["Every transition is moved up by 0.88 eV, which makes the least direct gap 5.08 eV, as in HSE06. That is also its band gap.", "The transition across r²SCAN+rVV10's least direct gap, at Γ, is weak: its Kane energy 2|p|²/m is 0.77 eV, as a mean over polarisations (1.2 across c and 0.00 along c). That is summed over the 2 transitions within about 0.03 eV of the lowest. The first transition at that point whose mean Kane energy is 1 eV or more lies 0.55 eV higher.", "Direct absorption that is under 1 per μm, but can still matter in a thick piece, begins at the least direct gap of 5.08 eV.", "Some polarisation reaches 1 per μm at 5.22 eV, and at 5.60 eV all of them do, a spread of 0.39 eV. By axis, it is first reached at 5.22 eV across c and 5.60 eV along c.", "Up to 12 eV, the mean ε₂, smoothed by 0.1 eV, has peaks of 1.4 at 8.6 eV, 3.4 at 10.1 eV and 3.6 at 11.5 eV.", "Spin–orbit coupling, which is left out, narrows the band gap by 0.06 eV, and may move the onsets by as much."]}, "run_times": {"this_property": ["HSE06 single point with band energies (6 atoms, 75 k-points, bands at 6 k-points): 6 s on 16 vCPUs (Intel Xeon).", "r²SCAN+rVV10 single point with independent-particle optics (6 atoms, 100 k-points, 50-point k-mesh for the optics, 53 bands, k·p interpolation between the k-points): 17 s on 4 vCPUs (Intel Xeon).", "r²SCAN+rVV10 single point with independent-particle optics (6 atoms, 100 k-points, 1 k-point for the optics, 15 empty bands): 9 s on 4 vCPUs (Intel Xeon).", "Together these used 3.3 vCPU-minutes."]}}